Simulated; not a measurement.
{"formula": "SrRhZnIn", "space_group": "R3m", "property": "plasma frequency and Fermi velocity", "method": {"name": "r²SCAN", "program": "The DFT code and BoltzTraP2 26.3.1", "known_error": "In our tests on 28 metals, its plasma frequencies missed the measured ones by 13% in the median and were mostly too high, most of all in the magnets Fe and FeSn, at 1.7 and 2.6 times the measured."}, "notes": ["BoltzTraP2 interpolated the bands from 264 irreducible k-points. The sums over the Fermi surface are at 300 K, without spin–orbit coupling. The plasma frequency is Drude's, unscreened. All electrons are taken to have one mean free path λ, which isn't calculated. Correlations that make electrons heavier are left out."], "structure": {"cell": {"a": 4.395, "c": 17.452}, "sites": [["Sr", "3a", 0, 0, 0], ["Rh", "3a", 0, 0, 0.2013], ["Zn", "3a", 0, 0, 0.5427], ["In", "3a", 0, 0, 0.8046]], "relaxed_in": "r²SCAN", "starting_structure": "a calculated one from the Alexandria database"}, "values": {"plasma_frequency_eV": 3.82, "rms_fermi_velocity_1e5_m_per_s": 4.03, "resistivity_times_mean_free_path_1e-16_ohm_m2": 18.0, "lowest_plasma_frequency_eV": 1.65, "highest_plasma_frequency_eV": 4.53, "resistivity_times_mean_free_path_along_best_axis_1e-16_ohm_m2": 13.8, "resistivity_times_mean_free_path_along_worst_axis_1e-16_ohm_m2": 45.8}, "ground_state": {"method": "r²SCAN", "program": "dft", "energy_above_hull_meV_per_atom": 86, "magnetic_order": "none"}, "notes_on_the_results": {"notes": ["The plasma frequency is 4.53 eV in the ab plane and 1.65 along c, with a root mean square of 3.82. On their own k-mesh, these sums have 0.84 states per eV and atom at the Fermi level.", "The resistivity times λ is 13.8 × 10⁻¹⁶ Ω m² in the ab plane and 45.8 along c, with a harmonic mean of 18.0."]}, "run_times": {"this_property": ["r²SCAN single point with band energies, 3 runs (4 atoms, 500 k-points): from 12 s (bands at 98 k-points) to 21 s (bands at 320 k-points) on 4 vCPUs, summing to 50 s.", "BoltzTraP2, band interpolation and Boltzmann transport, 2 runs (4 atoms, 3 bands): 8 s (98 irreducible k-points) and 9 s (264 irreducible k-points) on 4 vCPUs (Intel Xeon).", "Together these used 4.5 vCPU-minutes."]}}